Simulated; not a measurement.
{"formula": "Ba2NpCmO6", "space_group": "C2/m", "property": "Mössbauer parameters", "of": {"nucleus": "237Np"}, "method": {"name": "r²SCAN", "program": "dft", "known_error": "In our tests its isomer shifts missed 6 measured ones by 6 mm/s on average, of a range of 92."}, "notes": ["The parameters are for atoms at rest. They are calculated with harder PAW data than usual. Velocities are for the γ ray of 59.54 keV. They are calculated without the U, on the structure and in the magnetic order that r²SCAN+U gave. The coupling is eQVzz, for the ground level's tabulated quadrupole moment Q of +3886 mb (Stone, IAEA, INDC(NDS)-0833, 2021).", "The isomer shift is against NpAl₂, from the density at the nucleus by a straight line that is fitted to the measured shifts of 6 sites. So few sites, of which only one is in a metal, make the known error itself unsure. The one of Np(VI) was missed by 16 mm/s when it was left out of the fit. We haven't compared this nucleus's calculated couplings with measured ones.", "Spin–orbit coupling is left out, which can move the gradients at and beside Np and Cm. In our tests it moved some heavy elements' by next to nothing, and Bi's in Bi₂Se₃ by over half.", "The gradients are those of the magnetic state, whose order, uneven filling of the orbitals or slight distortion can give a site a gradient or an asymmetry that the structure's symmetry forbids.", "The remaining notes are on the crystal's structure and ground state.", "Nearly all the compounds of Cm from which the hull is built are copies of like elements' compounds, so a missing competing phase is likelier than usual.", "The ground state's moments on neptunium are the spins alone, without the orbital moments that spin–orbit coupling brings. The real moments on neptunium, and their order, may be quite different, or they may vanish.", "With spin–orbit coupling a gap in r²SCAN+U is usually too narrow, so it needn't be nearer the real one than the gap without.", "r²SCAN+U can choose the wrong magnetic order, or give one to a crystal that really has none."], "caution": "The crystal's structure or ground state is in some doubt; see the notes after the results.", "structure": {"cell": {"a": 10.749, "b": 6.192, "c": 6.268, "beta": 125.58}, "sites": [["Ba", "4i", 0.2494, 0, 0.7394], ["Np", "2a", 0, 0, 0], ["Cm", "2d", 0, 0.5, 0.5], ["O", "4i", 0.2387, 0, 0.1579], ["O", "8j", 0.0472, 0.2409, 0.2875]], "relaxed_in": "r²SCAN+U (U = 1 eV on Np)", "starting_structure": "a guess, made by putting other elements into another crystal's structure, with its cell estimated from like compounds, by learned potentials and a fit to DFT's volumes"}, "values": {"sites": {"Np": {"isomer_shift_mm_per_s": -37, "quadrupole_coupling_mm_per_s": null}}}, "ground_state": {"method": "r²SCAN+U", "program": "dft", "energy_above_hull_meV_per_atom": 0, "magnetic_order": "ferromagnetic"}, "notes_on_the_results": {"notes": ["At Np the calculation gives a quadrupole coupling eQVzz of −12.42 mm/s, from Vzz = −6.35 along c and η = 0.52, with Vzz in 10²¹ V/m².", "No quadrupole coupling is given as a value, since the f shell may be partly filled, and this calculation can't be relied on for which of its orbitals are filled.", "No hyperfine field is given, since at Np it usually comes mostly from the 5f electrons' orbital moment, which needs spin–orbit coupling.", "The remaining notes are on the crystal's structure and ground state.", "The crystal's relaxation began in space group Fm-3m with 10 atoms in the primitive cell, and didn't keep that symmetry.", "The electrons with a U may settle in several states, and this is the lowest that a search found in this cell. An order of f orbitals can distort a crystal far more here than it really does."]}, "run_times": {"this_property": ["r²SCAN single point, 2 runs (40 atoms, spin-polarised): 52 s (15 k-points) and 3.0 min (72 k-points) on 16 vCPUs (Intel Xeon).", "r²SCAN single point with electric field gradients (40 atoms, 72 k-points, spin-polarised, 800 eV cutoff): 16 min on 16 vCPUs (Intel Xeon).", "Together these used 5.2 vCPU-hours."]}}